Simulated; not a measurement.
{"formula": "Mo2SeS3", "space_group": "P-6m2", "property": "piezoelectric response", "method": {"name": "r²SCAN+rVV10, from the Berry phases and stresses of strained cells, the Born charges and the vibrations at Γ, at 0 K, with the response to a field in r²SCAN", "program": "dft", "known_error": "In our tests of r²SCAN on three crystals like wurtzite, d₃₃ was 2 to 20% from the measured one, and a soft crystal's coefficients, or those whose electrons' and atoms' parts largely cancel, can be much further off."}, "notes": ["The coefficients are the independent ones of one domain, in Voigt's notation, with x along a and y in the plane of a and b. e is for a held strain, and d for a free crystal."], "caution": "Some of these results are doubtful; see the notes after them.", "values": {"largest_longitudinal_e_C_per_m2": 0.0, "largest_longitudinal_d_pC_per_N": 0.0, "largest_shear_d_pC_per_N": 0.0, "size_of_hydrostatic_d_pC_per_N": 0.0, "largest_longitudinal_g_mV_m_per_N": 0.1, "largest_thickness_coupling_k2_percent": 0.0, "largest_shear_thickness_coupling_k2_percent": 0.0, "largest_clamped_film_e31f_C_per_m2": 0.0, "largest_harvesting_figure_GPa": 0.0, "e_C_per_m2": {"e22": 0.0}, "d_pC_per_N": {"d22": 0.0}, "elastic_constants_GPa": {"C11": 221, "C12": 56.6, "C13": 10.6, "C33": 48.6, "C44": 15.6}}, "structure": {"cell": {"a": 3.204, "c": 25.206}, "sites": [["Mo", "1a", 0, 0, 0], ["Mo", "1b", 0, 0, 0.5], ["Mo", "2h", "1/3", "2/3", 0.2456], ["Se", "2h", "1/3", "2/3", 0.4328], ["S", "2g", 0, 0, 0.1843], ["S", "2g", 0, 0, 0.307], ["S", "2h", "1/3", "2/3", 0.0613]], "relaxed_in": "r²SCAN+rVV10", "starting_structure": "a calculated one from the Alexandria database"}, "ground_state": {"method": "r²SCAN+rVV10", "program": "dft", "energy_above_hull_meV_per_atom": 9, "magnetic_order": "none"}, "notes_on_the_results": {"notes": ["The longitudinal e is largest in size along the lattice's [1 −1 0], at 0.00 C/m². Of that, +0.03 comes from the electrons with the atoms held, and −0.03 from the atoms' shifts.", "A plate's most nearly longitudinal thickness vibration has a coupling k² of under 0.1%, however the plate is cut. A shear thickness vibration's k² is under 0.1% in any cut.", "In a film that its substrate holds in the plane, the transverse coefficient e₃₁,f, which is the charge on its faces for a stretch in the plane, is up to 0.00 C/m² in size, with the film's normal along the lattice's [1 −1 0]. The harvesting figure e₃₁,f²/ε is under 0.1 GPa.", "In size, the largest longitudinal d is 0.0 pC/N, along the lattice's [1 −1 0]. The largest voltage coefficient g of a plate with electrodes on its faces, which is d over the free crystal's permittivity, both along its normal, is 0.1 mV m/N, along the lattice's [1 −1 0]. The largest shear coefficient of any cut is 0.0 pC/N in size, with the field along a, and the shear in a plane that contains the field. The crystal isn't polar, so an equal pressure on all sides gives no polarisation.", "No total e here reaches 0.1 C/m², and two programs' values can differ by 0.02 C/m², so e and the figures that follow from it are rough.", "The lowest vibration at Γ, at 19 cm⁻¹, is too near zero to tell whether the crystal would distort.", "The remaining notes are on the crystal's structure and ground state.", "The crystal's relaxation began in space group P3m1 with 12 atoms in the primitive cell, and ended within 0.03 Å of the higher symmetry of space group P-6m2.", "At its size, the gap in r²SCAN+rVV10 is typically 20 to 40% too narrow, by our tests, and can be under half the real one."]}, "run_times": {"this_property": ["r²SCAN+rVV10 finite-difference Γ-point phonons with their ground state (12 atoms, 200 k-points): 2.1 min on 16 vCPUs (AMD EPYC).", "r²SCAN DFPT permittivity and Born charges with their ground state (12 atoms, 200 k-points, 200-point k-mesh for the density and further k-points of its own for the field's response): 32 s on 16 vCPUs (AMD EPYC).", "r²SCAN+rVV10 single point with Berry-phase polarisation, 3 runs (12 atoms, 392 k-points): 97 s to 2.5 min each on 4 vCPUs, summing to 6.6 min.", "r²SCAN+rVV10 single point with Berry-phase polarisation, 2 runs (12 atoms, 392 k-points): 67 to 90 s each on 16 vCPUs (AMD EPYC).", "Together these used 1.8 vCPU-hours."]}}